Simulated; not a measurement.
{"formula": "Fe3Pt", "space_group": "Pmmm", "property": "plasma frequency and Fermi velocity", "method": {"name": "r²SCAN", "program": "The DFT code and BoltzTraP2 26.3.1", "known_error": "In our tests on 28 metals, its plasma frequencies missed the measured ones by 13% in the median and were mostly too high, most of all in the magnets Fe and FeSn, at 1.7 and 2.6 times the measured."}, "notes": ["BoltzTraP2 interpolated the bands from 612 irreducible k-points. The sums over the Fermi surface are at 300 K, without spin–orbit coupling. The plasma frequency is Drude's, unscreened. All electrons are taken to have one mean free path λ, which isn't calculated. Correlations that make electrons heavier are left out.", "These are the figures of the magnetic order that is given, and can change much with that order.", "The remaining notes are on the crystal's structure and ground state.", "r²SCAN puts the magnetic metals Cr, Fe and Co too low in energy beside many of their compounds, so one that has been made can seem unstable, most of all where that element is among its competing phases.", "r²SCAN can give a metal moments that are too large, or that the real one lacks, and can choose the wrong order."], "caution": "The crystal's structure or ground state is in some doubt; see the notes after the results.", "values": {"plasma_frequency_eV": 6.1, "rms_fermi_velocity_1e5_m_per_s": 5.81, "resistivity_times_mean_free_path_1e-16_ohm_m2": 10.0, "lowest_plasma_frequency_eV": 5.58, "highest_plasma_frequency_eV": 6.51, "resistivity_times_mean_free_path_along_best_axis_1e-16_ohm_m2": 8.77, "resistivity_times_mean_free_path_along_worst_axis_1e-16_ohm_m2": 11.4, "spin_polarisation_of_current_percent": 64}, "structure": {"cell": {"a": 2.804, "b": 3.16, "c": 5.853}, "sites": [["Fe", "1a", 0, 0, 0], ["Fe", "2t", 0.5, 0.5, 0.2338], ["Pt", "1c", 0, 0, 0.5]], "relaxed_in": "r²SCAN", "starting_structure": "a calculated one from the Alexandria database"}, "ground_state": {"method": "r²SCAN", "program": "dft", "energy_above_hull_meV_per_atom": 31, "magnetic_order": "ferromagnetic"}, "notes_on_the_results": {"notes": ["The plasma frequency is 6.51 eV along b, 6.16 along c and 5.58 along a, with a root mean square of 6.10.", "The resistivity times λ is 8.77 × 10⁻¹⁶ Ω m² along b, 10.1 along c and 11.4 along a, with a harmonic mean of 10.0.", "The mean plasma frequency is 5.52 eV for the majority spin and 2.60 eV for the minority spin, which add in squares. In these sums the two spins have 0.12 and 0.43 states per eV and atom, with root-mean-square velocities of 11.2 and 2.80 × 10⁵ m/s. With one relaxation time, the current's spin polarisation is 64%, in favour of the majority spin.", "The remaining notes are on the crystal's structure and ground state.", "The crystal lies 31 meV per atom above another structure of this formula, one from Alexandria in space group Pm-3n."]}, "run_times": {"this_property": ["r²SCAN single point with band energies, 3 runs (4 atoms, 3,840 k-points, spin-polarised): from 12 s (bands at 245 k-points) to 16 s (bands at 612 k-points) on 16 vCPUs (AMD EPYC), summing to 42 s.", "BoltzTraP2, band interpolation and Boltzmann transport, 2 runs (4 atoms, 11 bands): 19 s (612 irreducible k-points) and 20 s (245 irreducible k-points) on 4 vCPUs (AMD EPYC).", "Together these used 14 vCPU-minutes."]}}